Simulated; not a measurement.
{"series": "XPS lines: the dangling bond left at site 131 in a stack of nitrided SiO₂ on Si(110), and in stacks of the same bonding, by the channel's share of Ge", "what_changes": "the channel's share of Ge. The atom with the hole differs too, as each member says", "about": "These values are gathered from the members' own records, and the series may have further members that aren't given here. A pair of members is compared in the methods that have both. The methods disagree on it if two put it in opposite orders, each by more than any stated margin, and it's otherwise too close to tell if one is within that margin. Signs are counted likewise. A percentage is null where the mean size is within the margin. Agreement between methods doesn't show that they're right.", "quantities": [{"quantity": "the change that the defect makes in an atom's N 1s binding energy, in eV, with the defect in charge +1", "methods_and_checks": [{"for": ["0%: a dangling bond on N, backed by two Si (built at H131), 0.2 Å into the Si from interface 2: N130, 0.0 Å from the defect's centre, with bonds to three Si"], "about": "XPS binding energies by ΔSCF in VASP 6.6.1, with plane waves to 420 eV and PAW potentials, in the screened hybrid HSE06, the meta-GGA r²SCAN and the GGA PBEsol, each self-consistent. A binding energy is the total energy with one core electron taken from one atom, less the ground state's, with the atoms held. The valence electrons relax about the hole. The hole is spherical and has no spin, and the other core electrons are frozen, so there are no multiplets, spin–orbit splittings, satellites or widths. The structures were relaxed beforehand in our DFT code's HSE06. The runs have the one k-point (¼, ¼, ¼). The electron leaves the cell, and the hole's periodic images are removed by this study's own solution of Komsa and Pasquarello's model, with the layers' calculated optical permittivities. That leaves a lone hole at its nearest interface, with the thick layer on each side going on for ever, and with any layer of under 8.5 Å between them as it is. No layer has free carriers. The defect has the lowest form that a search found near its site, from starts that were built by rule or proposed by learned potentials. It's named as it was built, and its bonds show what it became. Only a few of the added and near atoms have a hole. Most near ones were picked for a bond to an added atom or for the largest change of their potential in our DFT code, so they aren't typical. Each charge has the spin that a search for lower electronic states found in our DFT code, and keeps it with the hole. Of the charges that stayed at the defect, those given are up to three that HSE06 has lowest as the Fermi level crosses the gap of Si, with the one at its top, and the neutral one of a bare O vacancy. None under −4 was tried, and those over +4 only for some impurities and added protons. The defect's own images are removed by that model too, with static permittivities, and its cell is lined up with the clean stack at the far atoms. Each binding energy is calculated as a difference from the same line in a gas, and put on an absolute scale by the measured N 1s at 405.56 eV in NH₃ (as given in Huang, J. Chem. Theory Comput., 20, 7990, 2024). A shift uses no measured value. The valence edge of Si is its bulk's, at the layer's middle in the clean stack, in each functional's own bands, and a crystal's includes spin–orbit coupling. Its distance from this cell's last filled level is our DFT code's, with r²SCAN's for PBEsol. A measurement from the Fermi level is higher by that level's height over the edge. Against measurements, this study's HSE06 values (r²SCAN's at metals) were off on average by 0.32 eV (28.4%) in 55 shifts of atoms at interfaces or defects (with the right sign in 50 of the 51 of 0.3 eV or more), 0.33 eV (12.1%) in 16 shifts between layers (with the right sign in 16 of the 16 of 0.3 eV or more) and 0.42 eV (42% of a typical shift of 1 eV) in 38 lines counted from another element's or from a metal's Fermi level. Our marks are 25% with nine right signs in ten for each of the first two groups, and 0.5 eV for the third. By those, the first misses. Without GeO₂'s values, whose miss led us to change Ge's PAW file, the first group was 0.29 eV (26.6%) off, and the first misses. 49 more measured values have no calculated one. A measured peak's assignment to a bonding is itself often inferred, and some were measured on another shell, as Ga's and Ge's 3d. As a test of the frozen core, HSE06's shifts between gas molecules were set against all-electron ΔSCF in PySCF: N 1s was, on average over 5 shifts, 0.07 eV (2%) off. Each value is one atom's, in one small model, and atoms of one bonding differ by a few tenths of an eV in a glass. The core is frozen but for the hole."}, {"for": ["25%: a dangling bond on N, backed by two Si (built at H131), 0.2 Å into the Si₀.₇₅Ge₀.₂₅ from interface 2: N130, 0.0 Å from the defect's centre, with bonds to three Si"], "about": "XPS binding energies by ΔSCF in VASP 6.6.1, with plane waves to 420 eV and PAW potentials, in the screened hybrid HSE06, the meta-GGA r²SCAN and the GGA PBEsol, each self-consistent. A binding energy is the total energy with one core electron taken from one atom, less the ground state's, with the atoms held. The valence electrons relax about the hole. The hole is spherical and has no spin, and the other core electrons are frozen, so there are no multiplets, spin–orbit splittings, satellites or widths. The structures were relaxed beforehand in our DFT code's HSE06. The runs have the one k-point (¼, ¼, ¼). The electron leaves the cell, and the hole's periodic images are removed by this study's own solution of Komsa and Pasquarello's model, with the layers' calculated optical permittivities. That leaves a lone hole at its nearest interface, with the thick layer on each side going on for ever, and with any layer of under 8.5 Å between them as it is. No layer has free carriers. The defect has the lowest form that a search found near its site, from starts that were built by rule or proposed by learned potentials. It's named as it was built, and its bonds show what it became. Only a few of the added and near atoms have a hole. Most near ones were picked for a bond to an added atom or for the largest change of their potential in our DFT code, so they aren't typical. Each charge has the spin that a search for lower electronic states found in our DFT code, and keeps it with the hole. Of the charges that stayed at the defect, those given are up to three that HSE06 has lowest as the Fermi level crosses the gap of Si₀.₇₅Ge₀.₂₅, with the one at its top, and the neutral one of a bare O vacancy. None under −4 was tried, and those over +4 only for some impurities and added protons. The defect's own images are removed by that model too, with static permittivities, and its cell is lined up with the clean stack at the far atoms. Each binding energy is calculated as a difference from the same line in a gas, and put on an absolute scale by the measured N 1s at 405.56 eV in NH₃ (as given in Huang, J. Chem. Theory Comput., 20, 7990, 2024). A shift uses no measured value. The valence edge of Si₀.₇₅Ge₀.₂₅ is its bulk's, at the layer's middle in the clean stack, in each functional's own bands, and a crystal's includes spin–orbit coupling. Its distance from this cell's last filled level is our DFT code's, with r²SCAN's for PBEsol. A measurement from the Fermi level is higher by that level's height over the edge. Against measurements, this study's HSE06 values (r²SCAN's at metals) were off on average by 0.32 eV (28.4%) in 55 shifts of atoms at interfaces or defects (with the right sign in 50 of the 51 of 0.3 eV or more), 0.33 eV (12.1%) in 16 shifts between layers (with the right sign in 16 of the 16 of 0.3 eV or more) and 0.42 eV (42% of a typical shift of 1 eV) in 38 lines counted from another element's or from a metal's Fermi level. Our marks are 25% with nine right signs in ten for each of the first two groups, and 0.5 eV for the third. By those, the first misses. Without GeO₂'s values, whose miss led us to change Ge's PAW file, the first group was 0.29 eV (26.6%) off, and the first misses. 49 more measured values have no calculated one. A measured peak's assignment to a bonding is itself often inferred, and some were measured on another shell, as Ga's and Ge's 3d. As a test of the frozen core, HSE06's shifts between gas molecules were set against all-electron ΔSCF in PySCF: N 1s was, on average over 5 shifts, 0.07 eV (2%) off. Each value is one atom's, in one small model, and atoms of one bonding differ by a few tenths of an eV in a glass. The core is frozen but for the hole."}], "members": [{"member": "0%: a dangling bond on N, backed by two Si (built at H131), 0.2 Å into the Si from interface 2: N130, 0.0 Å from the defect's centre, with bonds to three Si", "note": "With the defect in charge +1, the defect has rebonded, and left the site at which it was built.", "HSE06": 0.76}, {"member": "25%: a dangling bond on N, backed by two Si (built at H131), 0.2 Å into the Si₀.₇₅Ge₀.₂₅ from interface 2: N130, 0.0 Å from the defect's centre, with bonds to three Si", "note": "With the defect in charge +1, the defect has rebonded, and left the site at which it was built.", "HSE06": 0.7}]}, {"quantity": "the change that the defect makes in an atom's N 1s binding energy, in eV, with the defect in charge 0", "methods_and_checks": [{"for": ["0%: a dangling bond on N, backed by two Si (built at H131), 0.2 Å into the Si from interface 2: N130, 0.0 Å from the defect's centre, with bonds to three Si"], "about": "XPS binding energies by ΔSCF in VASP 6.6.1, with plane waves to 420 eV and PAW potentials, in the screened hybrid HSE06, the meta-GGA r²SCAN and the GGA PBEsol, each self-consistent. A binding energy is the total energy with one core electron taken from one atom, less the ground state's, with the atoms held. The valence electrons relax about the hole. The hole is spherical and has no spin, and the other core electrons are frozen, so there are no multiplets, spin–orbit splittings, satellites or widths. The structures were relaxed beforehand in our DFT code's HSE06. The runs have the one k-point (¼, ¼, ¼). The electron leaves the cell, and the hole's periodic images are removed by this study's own solution of Komsa and Pasquarello's model, with the layers' calculated optical permittivities. That leaves a lone hole at its nearest interface, with the thick layer on each side going on for ever, and with any layer of under 8.5 Å between them as it is. No layer has free carriers. The defect has the lowest form that a search found near its site, from starts that were built by rule or proposed by learned potentials. It's named as it was built, and its bonds show what it became. Only a few of the added and near atoms have a hole. Most near ones were picked for a bond to an added atom or for the largest change of their potential in our DFT code, so they aren't typical. Each charge has the spin that a search for lower electronic states found in our DFT code, and keeps it with the hole. Of the charges that stayed at the defect, those given are up to three that HSE06 has lowest as the Fermi level crosses the gap of Si, with the one at its top, and the neutral one of a bare O vacancy. None under −4 was tried, and those over +4 only for some impurities and added protons. The defect's own images are removed by that model too, with static permittivities, and its cell is lined up with the clean stack at the far atoms. Each binding energy is calculated as a difference from the same line in a gas, and put on an absolute scale by the measured N 1s at 405.56 eV in NH₃ (as given in Huang, J. Chem. Theory Comput., 20, 7990, 2024). A shift uses no measured value. The valence edge of Si is its bulk's, at the layer's middle in the clean stack, in each functional's own bands, and a crystal's includes spin–orbit coupling. Its distance from this cell's last filled level is our DFT code's, with r²SCAN's for PBEsol. A measurement from the Fermi level is higher by that level's height over the edge. Against measurements, this study's HSE06 values (r²SCAN's at metals) were off on average by 0.32 eV (28.4%) in 55 shifts of atoms at interfaces or defects (with the right sign in 50 of the 51 of 0.3 eV or more), 0.33 eV (12.1%) in 16 shifts between layers (with the right sign in 16 of the 16 of 0.3 eV or more) and 0.42 eV (42% of a typical shift of 1 eV) in 38 lines counted from another element's or from a metal's Fermi level. Our marks are 25% with nine right signs in ten for each of the first two groups, and 0.5 eV for the third. By those, the first misses. Without GeO₂'s values, whose miss led us to change Ge's PAW file, the first group was 0.29 eV (26.6%) off, and the first misses. 49 more measured values have no calculated one. A measured peak's assignment to a bonding is itself often inferred, and some were measured on another shell, as Ga's and Ge's 3d. As a test of the frozen core, HSE06's shifts between gas molecules were set against all-electron ΔSCF in PySCF: N 1s was, on average over 5 shifts, 0.07 eV (2%) off. Each value is one atom's, in one small model, and atoms of one bonding differ by a few tenths of an eV in a glass. The core is frozen but for the hole."}, {"for": ["25%: a dangling bond on N, backed by two Si (built at H131), 0.2 Å into the Si₀.₇₅Ge₀.₂₅ from interface 2: N130, 0.0 Å from the defect's centre, with bonds to three Si"], "about": "XPS binding energies by ΔSCF in VASP 6.6.1, with plane waves to 420 eV and PAW potentials, in the screened hybrid HSE06, the meta-GGA r²SCAN and the GGA PBEsol, each self-consistent. A binding energy is the total energy with one core electron taken from one atom, less the ground state's, with the atoms held. The valence electrons relax about the hole. The hole is spherical and has no spin, and the other core electrons are frozen, so there are no multiplets, spin–orbit splittings, satellites or widths. The structures were relaxed beforehand in our DFT code's HSE06. The runs have the one k-point (¼, ¼, ¼). The electron leaves the cell, and the hole's periodic images are removed by this study's own solution of Komsa and Pasquarello's model, with the layers' calculated optical permittivities. That leaves a lone hole at its nearest interface, with the thick layer on each side going on for ever, and with any layer of under 8.5 Å between them as it is. No layer has free carriers. The defect has the lowest form that a search found near its site, from starts that were built by rule or proposed by learned potentials. It's named as it was built, and its bonds show what it became. Only a few of the added and near atoms have a hole. Most near ones were picked for a bond to an added atom or for the largest change of their potential in our DFT code, so they aren't typical. Each charge has the spin that a search for lower electronic states found in our DFT code, and keeps it with the hole. Of the charges that stayed at the defect, those given are up to three that HSE06 has lowest as the Fermi level crosses the gap of Si₀.₇₅Ge₀.₂₅, with the one at its top, and the neutral one of a bare O vacancy. None under −4 was tried, and those over +4 only for some impurities and added protons. The defect's own images are removed by that model too, with static permittivities, and its cell is lined up with the clean stack at the far atoms. Each binding energy is calculated as a difference from the same line in a gas, and put on an absolute scale by the measured N 1s at 405.56 eV in NH₃ (as given in Huang, J. Chem. Theory Comput., 20, 7990, 2024). A shift uses no measured value. The valence edge of Si₀.₇₅Ge₀.₂₅ is its bulk's, at the layer's middle in the clean stack, in each functional's own bands, and a crystal's includes spin–orbit coupling. Its distance from this cell's last filled level is our DFT code's, with r²SCAN's for PBEsol. A measurement from the Fermi level is higher by that level's height over the edge. Against measurements, this study's HSE06 values (r²SCAN's at metals) were off on average by 0.32 eV (28.4%) in 55 shifts of atoms at interfaces or defects (with the right sign in 50 of the 51 of 0.3 eV or more), 0.33 eV (12.1%) in 16 shifts between layers (with the right sign in 16 of the 16 of 0.3 eV or more) and 0.42 eV (42% of a typical shift of 1 eV) in 38 lines counted from another element's or from a metal's Fermi level. Our marks are 25% with nine right signs in ten for each of the first two groups, and 0.5 eV for the third. By those, the first misses. Without GeO₂'s values, whose miss led us to change Ge's PAW file, the first group was 0.29 eV (26.6%) off, and the first misses. 49 more measured values have no calculated one. A measured peak's assignment to a bonding is itself often inferred, and some were measured on another shell, as Ga's and Ge's 3d. As a test of the frozen core, HSE06's shifts between gas molecules were set against all-electron ΔSCF in PySCF: N 1s was, on average over 5 shifts, 0.07 eV (2%) off. Each value is one atom's, in one small model, and atoms of one bonding differ by a few tenths of an eV in a glass. The core is frozen but for the hole."}], "members": [{"member": "0%: a dangling bond on N, backed by two Si (built at H131), 0.2 Å into the Si from interface 2: N130, 0.0 Å from the defect's centre, with bonds to three Si", "note": "With the defect in charge 0, the defect has rebonded, and left the site at which it was built.", "HSE06": 0.08, "r²SCAN": 0.03, "PBEsol": 0.08}, {"member": "25%: a dangling bond on N, backed by two Si (built at H131), 0.2 Å into the Si₀.₇₅Ge₀.₂₅ from interface 2: N130, 0.0 Å from the defect's centre, with bonds to three Si", "note": "With the defect in charge 0, the defect has rebonded, and left the site at which it was built.", "HSE06": 0.08, "r²SCAN": 0.03, "PBEsol": 0.08}], "agreement": {"margin": 0.1, "all methods": {"on_each_member's_sign": {"agree": 0, "disagree": 0, "too_close_to_tell": 2}, "on_each_pair's_order": {"agree": 0, "disagree": 0, "too_close_to_tell": 1}}, "r²SCAN against HSE06": {"on_each_member's_sign": {"agree": 0, "disagree": 0, "too_close_to_tell": 2}, "on_each_pair's_order": {"agree": 0, "disagree": 0, "too_close_to_tell": 1}, "mean_difference": -0.05, "mean_absolute_difference_as_percent_of_the_mean_size": null, "mean_absolute_difference_in_changes_between_members_as_percent_of_their_mean_size": null}, "PBEsol against HSE06": {"on_each_member's_sign": {"agree": 0, "disagree": 0, "too_close_to_tell": 2}, "on_each_pair's_order": {"agree": 0, "disagree": 0, "too_close_to_tell": 1}, "mean_difference": 0.0, "mean_absolute_difference_as_percent_of_the_mean_size": null, "mean_absolute_difference_in_changes_between_members_as_percent_of_their_mean_size": null}}}, {"quantity": "the change that the defect makes in an atom's Si 2p binding energy, in eV, with the defect in charge +1", "methods_and_checks": [{"for": ["0%: a dangling bond on N, backed by two Si (built at H131), 0.2 Å into the Si from interface 2: Si1, 1.8 Å from the defect's centre, with bonds to two Si, one N and one O"], "about": "XPS binding energies by ΔSCF in VASP 6.6.1, with plane waves to 420 eV and PAW potentials, in the screened hybrid HSE06, the meta-GGA r²SCAN and the GGA PBEsol, each self-consistent. A binding energy is the total energy with one core electron taken from one atom, less the ground state's, with the atoms held. The valence electrons relax about the hole. The hole is spherical and has no spin, and the other core electrons are frozen, so there are no multiplets, spin–orbit splittings, satellites or widths. The structures were relaxed beforehand in our DFT code's HSE06. The runs have the one k-point (¼, ¼, ¼). The electron leaves the cell, and the hole's periodic images are removed by this study's own solution of Komsa and Pasquarello's model, with the layers' calculated optical permittivities. That leaves a lone hole at its nearest interface, with the thick layer on each side going on for ever, and with any layer of under 8.5 Å between them as it is. No layer has free carriers. The defect has the lowest form that a search found near its site, from starts that were built by rule or proposed by learned potentials. It's named as it was built, and its bonds show what it became. Only a few of the added and near atoms have a hole. Most near ones were picked for a bond to an added atom or for the largest change of their potential in our DFT code, so they aren't typical. Each charge has the spin that a search for lower electronic states found in our DFT code, and keeps it with the hole. Of the charges that stayed at the defect, those given are up to three that HSE06 has lowest as the Fermi level crosses the gap of Si, with the one at its top, and the neutral one of a bare O vacancy. None under −4 was tried, and those over +4 only for some impurities and added protons. The defect's own images are removed by that model too, with static permittivities, and its cell is lined up with the clean stack at the far atoms. Each binding energy is calculated as a difference from the same line in a gas, and put on an absolute scale by the measured Si 2p at 107.3 eV in SiH₄ (as given in Ozaki, arXiv:1607.05544, 2016). A shift uses no measured value. The valence edge of Si is its bulk's, at the layer's middle in the clean stack, in each functional's own bands, and a crystal's includes spin–orbit coupling. Its distance from this cell's last filled level is our DFT code's, with r²SCAN's for PBEsol. A measurement from the Fermi level is higher by that level's height over the edge. Against measurements, this study's HSE06 values (r²SCAN's at metals) were off on average by 0.32 eV (28.4%) in 55 shifts of atoms at interfaces or defects (with the right sign in 50 of the 51 of 0.3 eV or more), 0.33 eV (12.1%) in 16 shifts between layers (with the right sign in 16 of the 16 of 0.3 eV or more) and 0.42 eV (42% of a typical shift of 1 eV) in 38 lines counted from another element's or from a metal's Fermi level. Our marks are 25% with nine right signs in ten for each of the first two groups, and 0.5 eV for the third. By those, the first misses. Without GeO₂'s values, whose miss led us to change Ge's PAW file, the first group was 0.29 eV (26.6%) off, and the first misses. 49 more measured values have no calculated one. A measured peak's assignment to a bonding is itself often inferred, and some were measured on another shell, as Ga's and Ge's 3d. Of the shifts in the first two groups, Si's 36 were 0.20 eV (10.8%) off. As a test of the frozen core, HSE06's shifts between gas molecules were set against all-electron ΔSCF in PySCF: Si 2p was, on average over 5 shifts, 0.26 eV (12%) too large. Each value is one atom's, in one small model, and atoms of one bonding differ by a few tenths of an eV in a glass. The core is frozen but for the hole."}, {"for": ["25%: a dangling bond on N, backed by two Si (built at H131), 0.2 Å into the Si₀.₇₅Ge₀.₂₅ from interface 2: Si1, 1.8 Å from the defect's centre, with bonds to two Si, one N and one O"], "about": "XPS binding energies by ΔSCF in VASP 6.6.1, with plane waves to 420 eV and PAW potentials, in the screened hybrid HSE06, the meta-GGA r²SCAN and the GGA PBEsol, each self-consistent. A binding energy is the total energy with one core electron taken from one atom, less the ground state's, with the atoms held. The valence electrons relax about the hole. The hole is spherical and has no spin, and the other core electrons are frozen, so there are no multiplets, spin–orbit splittings, satellites or widths. The structures were relaxed beforehand in our DFT code's HSE06. The runs have the one k-point (¼, ¼, ¼). The electron leaves the cell, and the hole's periodic images are removed by this study's own solution of Komsa and Pasquarello's model, with the layers' calculated optical permittivities. That leaves a lone hole at its nearest interface, with the thick layer on each side going on for ever, and with any layer of under 8.5 Å between them as it is. No layer has free carriers. The defect has the lowest form that a search found near its site, from starts that were built by rule or proposed by learned potentials. It's named as it was built, and its bonds show what it became. Only a few of the added and near atoms have a hole. Most near ones were picked for a bond to an added atom or for the largest change of their potential in our DFT code, so they aren't typical. Each charge has the spin that a search for lower electronic states found in our DFT code, and keeps it with the hole. Of the charges that stayed at the defect, those given are up to three that HSE06 has lowest as the Fermi level crosses the gap of Si₀.₇₅Ge₀.₂₅, with the one at its top, and the neutral one of a bare O vacancy. None under −4 was tried, and those over +4 only for some impurities and added protons. The defect's own images are removed by that model too, with static permittivities, and its cell is lined up with the clean stack at the far atoms. Each binding energy is calculated as a difference from the same line in a gas, and put on an absolute scale by the measured Si 2p at 107.3 eV in SiH₄ (as given in Ozaki, arXiv:1607.05544, 2016). A shift uses no measured value. The valence edge of Si₀.₇₅Ge₀.₂₅ is its bulk's, at the layer's middle in the clean stack, in each functional's own bands, and a crystal's includes spin–orbit coupling. Its distance from this cell's last filled level is our DFT code's, with r²SCAN's for PBEsol. A measurement from the Fermi level is higher by that level's height over the edge. Against measurements, this study's HSE06 values (r²SCAN's at metals) were off on average by 0.32 eV (28.4%) in 55 shifts of atoms at interfaces or defects (with the right sign in 50 of the 51 of 0.3 eV or more), 0.33 eV (12.1%) in 16 shifts between layers (with the right sign in 16 of the 16 of 0.3 eV or more) and 0.42 eV (42% of a typical shift of 1 eV) in 38 lines counted from another element's or from a metal's Fermi level. Our marks are 25% with nine right signs in ten for each of the first two groups, and 0.5 eV for the third. By those, the first misses. Without GeO₂'s values, whose miss led us to change Ge's PAW file, the first group was 0.29 eV (26.6%) off, and the first misses. 49 more measured values have no calculated one. A measured peak's assignment to a bonding is itself often inferred, and some were measured on another shell, as Ga's and Ge's 3d. Of the shifts in the first two groups, Si's 36 were 0.20 eV (10.8%) off. As a test of the frozen core, HSE06's shifts between gas molecules were set against all-electron ΔSCF in PySCF: Si 2p was, on average over 5 shifts, 0.26 eV (12%) too large. Each value is one atom's, in one small model, and atoms of one bonding differ by a few tenths of an eV in a glass. The core is frozen but for the hole."}], "members": [{"member": "0%: a dangling bond on N, backed by two Si (built at H131), 0.2 Å into the Si from interface 2: Si1, 1.8 Å from the defect's centre, with bonds to two Si, one N and one O", "note": "With the defect in charge +1, the defect has rebonded, and left the site at which it was built.", "HSE06": 1.41, "r²SCAN": 1.38}, {"member": "25%: a dangling bond on N, backed by two Si (built at H131), 0.2 Å into the Si₀.₇₅Ge₀.₂₅ from interface 2: Si1, 1.8 Å from the defect's centre, with bonds to two Si, one N and one O", "note": "With the defect in charge +1, the defect has rebonded, and left the site at which it was built.", "HSE06": 1.36}]}, {"quantity": "the change that the defect makes in an atom's Si 2p binding energy, in eV, with the defect in charge 0", "methods_and_checks": [{"for": ["0%: a dangling bond on N, backed by two Si (built at H131), 0.2 Å into the Si from interface 2: Si1, 1.8 Å from the defect's centre, with bonds to two Si, one N and one O"], "about": "XPS binding energies by ΔSCF in VASP 6.6.1, with plane waves to 420 eV and PAW potentials, in the screened hybrid HSE06, the meta-GGA r²SCAN and the GGA PBEsol, each self-consistent. A binding energy is the total energy with one core electron taken from one atom, less the ground state's, with the atoms held. The valence electrons relax about the hole. The hole is spherical and has no spin, and the other core electrons are frozen, so there are no multiplets, spin–orbit splittings, satellites or widths. The structures were relaxed beforehand in our DFT code's HSE06. The runs have the one k-point (¼, ¼, ¼). The electron leaves the cell, and the hole's periodic images are removed by this study's own solution of Komsa and Pasquarello's model, with the layers' calculated optical permittivities. That leaves a lone hole at its nearest interface, with the thick layer on each side going on for ever, and with any layer of under 8.5 Å between them as it is. No layer has free carriers. The defect has the lowest form that a search found near its site, from starts that were built by rule or proposed by learned potentials. It's named as it was built, and its bonds show what it became. Only a few of the added and near atoms have a hole. Most near ones were picked for a bond to an added atom or for the largest change of their potential in our DFT code, so they aren't typical. Each charge has the spin that a search for lower electronic states found in our DFT code, and keeps it with the hole. Of the charges that stayed at the defect, those given are up to three that HSE06 has lowest as the Fermi level crosses the gap of Si, with the one at its top, and the neutral one of a bare O vacancy. None under −4 was tried, and those over +4 only for some impurities and added protons. The defect's own images are removed by that model too, with static permittivities, and its cell is lined up with the clean stack at the far atoms. Each binding energy is calculated as a difference from the same line in a gas, and put on an absolute scale by the measured Si 2p at 107.3 eV in SiH₄ (as given in Ozaki, arXiv:1607.05544, 2016). A shift uses no measured value. The valence edge of Si is its bulk's, at the layer's middle in the clean stack, in each functional's own bands, and a crystal's includes spin–orbit coupling. Its distance from this cell's last filled level is our DFT code's, with r²SCAN's for PBEsol. A measurement from the Fermi level is higher by that level's height over the edge. Against measurements, this study's HSE06 values (r²SCAN's at metals) were off on average by 0.32 eV (28.4%) in 55 shifts of atoms at interfaces or defects (with the right sign in 50 of the 51 of 0.3 eV or more), 0.33 eV (12.1%) in 16 shifts between layers (with the right sign in 16 of the 16 of 0.3 eV or more) and 0.42 eV (42% of a typical shift of 1 eV) in 38 lines counted from another element's or from a metal's Fermi level. Our marks are 25% with nine right signs in ten for each of the first two groups, and 0.5 eV for the third. By those, the first misses. Without GeO₂'s values, whose miss led us to change Ge's PAW file, the first group was 0.29 eV (26.6%) off, and the first misses. 49 more measured values have no calculated one. A measured peak's assignment to a bonding is itself often inferred, and some were measured on another shell, as Ga's and Ge's 3d. Of the shifts in the first two groups, Si's 36 were 0.20 eV (10.8%) off. As a test of the frozen core, HSE06's shifts between gas molecules were set against all-electron ΔSCF in PySCF: Si 2p was, on average over 5 shifts, 0.26 eV (12%) too large. Each value is one atom's, in one small model, and atoms of one bonding differ by a few tenths of an eV in a glass. The core is frozen but for the hole."}, {"for": ["25%: a dangling bond on N, backed by two Si (built at H131), 0.2 Å into the Si₀.₇₅Ge₀.₂₅ from interface 2: Si1, 1.8 Å from the defect's centre, with bonds to two Si, one N and one O"], "about": "XPS binding energies by ΔSCF in VASP 6.6.1, with plane waves to 420 eV and PAW potentials, in the screened hybrid HSE06, the meta-GGA r²SCAN and the GGA PBEsol, each self-consistent. A binding energy is the total energy with one core electron taken from one atom, less the ground state's, with the atoms held. The valence electrons relax about the hole. The hole is spherical and has no spin, and the other core electrons are frozen, so there are no multiplets, spin–orbit splittings, satellites or widths. The structures were relaxed beforehand in our DFT code's HSE06. The runs have the one k-point (¼, ¼, ¼). The electron leaves the cell, and the hole's periodic images are removed by this study's own solution of Komsa and Pasquarello's model, with the layers' calculated optical permittivities. That leaves a lone hole at its nearest interface, with the thick layer on each side going on for ever, and with any layer of under 8.5 Å between them as it is. No layer has free carriers. The defect has the lowest form that a search found near its site, from starts that were built by rule or proposed by learned potentials. It's named as it was built, and its bonds show what it became. Only a few of the added and near atoms have a hole. Most near ones were picked for a bond to an added atom or for the largest change of their potential in our DFT code, so they aren't typical. Each charge has the spin that a search for lower electronic states found in our DFT code, and keeps it with the hole. Of the charges that stayed at the defect, those given are up to three that HSE06 has lowest as the Fermi level crosses the gap of Si₀.₇₅Ge₀.₂₅, with the one at its top, and the neutral one of a bare O vacancy. None under −4 was tried, and those over +4 only for some impurities and added protons. The defect's own images are removed by that model too, with static permittivities, and its cell is lined up with the clean stack at the far atoms. Each binding energy is calculated as a difference from the same line in a gas, and put on an absolute scale by the measured Si 2p at 107.3 eV in SiH₄ (as given in Ozaki, arXiv:1607.05544, 2016). A shift uses no measured value. The valence edge of Si₀.₇₅Ge₀.₂₅ is its bulk's, at the layer's middle in the clean stack, in each functional's own bands, and a crystal's includes spin–orbit coupling. Its distance from this cell's last filled level is our DFT code's, with r²SCAN's for PBEsol. A measurement from the Fermi level is higher by that level's height over the edge. Against measurements, this study's HSE06 values (r²SCAN's at metals) were off on average by 0.32 eV (28.4%) in 55 shifts of atoms at interfaces or defects (with the right sign in 50 of the 51 of 0.3 eV or more), 0.33 eV (12.1%) in 16 shifts between layers (with the right sign in 16 of the 16 of 0.3 eV or more) and 0.42 eV (42% of a typical shift of 1 eV) in 38 lines counted from another element's or from a metal's Fermi level. Our marks are 25% with nine right signs in ten for each of the first two groups, and 0.5 eV for the third. By those, the first misses. Without GeO₂'s values, whose miss led us to change Ge's PAW file, the first group was 0.29 eV (26.6%) off, and the first misses. 49 more measured values have no calculated one. A measured peak's assignment to a bonding is itself often inferred, and some were measured on another shell, as Ga's and Ge's 3d. Of the shifts in the first two groups, Si's 36 were 0.20 eV (10.8%) off. As a test of the frozen core, HSE06's shifts between gas molecules were set against all-electron ΔSCF in PySCF: Si 2p was, on average over 5 shifts, 0.26 eV (12%) too large. Each value is one atom's, in one small model, and atoms of one bonding differ by a few tenths of an eV in a glass. The core is frozen but for the hole."}], "members": [{"member": "0%: a dangling bond on N, backed by two Si (built at H131), 0.2 Å into the Si from interface 2: Si1, 1.8 Å from the defect's centre, with bonds to two Si, one N and one O", "note": "With the defect in charge 0, the defect has rebonded, and left the site at which it was built.", "HSE06": 0.77, "r²SCAN": 0.79, "PBEsol": 0.71}, {"member": "25%: a dangling bond on N, backed by two Si (built at H131), 0.2 Å into the Si₀.₇₅Ge₀.₂₅ from interface 2: Si1, 1.8 Å from the defect's centre, with bonds to two Si, one N and one O", "note": "With the defect in charge 0, the defect has rebonded, and left the site at which it was built.", "HSE06": 0.77, "r²SCAN": 0.79, "PBEsol": 0.7}], "agreement": {"margin": 0.1, "all methods": {"on_each_member's_sign": {"agree": 2, "disagree": 0}, "on_each_pair's_order": {"agree": 0, "disagree": 0, "too_close_to_tell": 1}}, "r²SCAN against HSE06": {"on_each_member's_sign": {"agree": 2, "disagree": 0}, "on_each_pair's_order": {"agree": 0, "disagree": 0, "too_close_to_tell": 1}, "mean_difference": 0.02, "mean_absolute_difference_as_percent_of_the_mean_size": 2.6, "mean_absolute_difference_in_changes_between_members_as_percent_of_their_mean_size": null}, "PBEsol against HSE06": {"on_each_member's_sign": {"agree": 2, "disagree": 0}, "on_each_pair's_order": {"agree": 0, "disagree": 0, "too_close_to_tell": 1}, "mean_difference": -0.065, "mean_absolute_difference_as_percent_of_the_mean_size": 8.4, "mean_absolute_difference_in_changes_between_members_as_percent_of_their_mean_size": null}}}]}